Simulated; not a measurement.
{"formula": "MgZn3Se4", "space_group": "P-43m", "property": "a dopant's or impurity's charge states, levels and formation energy", "of": {"defect": "Cr on Mg's site"}, "series": ["Guests on Mg's site in MgZn3Se4 (P-43m)", "Cr on Mg's site in different crystals"], "results": {"r²SCAN": {"method": {"name": "r²SCAN supercell at one k-point, searched from several starting structures in PBEsol, corrected for its size, and set against HSE06's band edges, with the energies of the states that are stable or nearly so from a larger supercell of 96 atoms", "program": "VASP 6.6.1 for the supercells and the alignment of the band edges, and our DFT code for the host's permittivities, gap in HSE06 and competing phases, with our own scripts for the search, the relaxations and the size correction", "known_error": "As it's run here, against 45 measured levels of 3d metals on a site (19 in Si or Ge), this method was 0.21 eV off on average, or 17% of the gap (101% at worst), and mostly too high, where guessing mid-gap is 24% off. Any that it didn't find in the gap (8) count as at its edge. That missed our pass mark, since it often mistook the change from one guest to another. As it's run here, 30 levels of 3d metals were 0.19 eV from measured ones on average, or 22% of their mean depth, and mostly too high. Any that it didn't find in the gap (1) count as at its edge. The tests of the method as it's run here weren't blind: the calculation, and our rules for which values count, were refined after results on those cases had been seen, though nothing was fitted to them. With earlier builds and no larger supercell, a blind test passed our mark on 28 levels of Ti to Cu, nearly all in tetrahedral semiconductors, whose depths were 0.18 eV from measured ones on average (21% of the mean depth), though both in gaps of over 3.5 eV were 0.8 eV too high. Formation energies were checked only for 8 interstitial 3d metals in Si, and were 0.43 eV (16%) from measured ones on average, and mostly too low.", "formation_energies": "They are VASP's, all lowered by 0.03 eV, which is our DFT code's difference from it on single points at a charge of 0, each with its own elements. That is because VASP's PAW files here are lighter."}, "values": {"host_band_gap_in_HSE06_eV": 2.64, "stable_charges": [2, 1, 0, -1], "transition_levels": [{"charges": "+2/+1", "above_valence_band_eV": 0.28, "below_conduction_band_eV": 2.36}, {"charges": "+1/0", "above_valence_band_eV": 0.96, "below_conduction_band_eV": 1.68}, {"charges": "0/-1", "above_valence_band_eV": 2.23, "below_conduction_band_eV": 0.41}], "formation_energy_with_fermi_level_at_valence_band_top_eV": {"+2": -0.46, "+1": -0.18, "0": 0.79, "-1": 3.01}, "formation_energy_with_fermi_level_in_mid_gap_eV": 0.79, "growth_for_these_energies": {"favours_the_defect": "most", "chemical_potentials_from_elements_at_0_K_eV": {"Cr": 0.0, "Mg": -1.47}, "in_equilibrium_with": ["the phases into which the crystal would decompose, in its place", "elemental Cr", "solid ZnSe from the Materials Project", "solid ZnCr₂Se₄ from the Materials Project", "solid MgSe from the Materials Project"]}, "unpaired_electrons": {"+2": 2, "+1": 3, "0": 4, "-1": 5}, "capture_of_a_carrier": {"charge_before": 1, "captures": "electron", "zero_phonon_line_eV": 1.68, "relaxation_energy_eV": 0.31, "mean_phonon_energy_meV": 22, "huang_rhys_factor": 13.9, "classical_barrier_to_nonradiative_capture_eV": 1.52, "emission_peak_if_radiative_eV": 1.37, "emission_width_at_300_K_eV": 0.31}}, "bader_charges": {"method": "Bader's partition of r²SCAN's density in our DFT code, on VASP's structures and spins, in units of e. They are usually much smaller than formal charges.", "by_the_cell's_charge": {"+2": {"guest": 1.29, "atom_that_it_replaces": 1.64, "nearest_neighbours": [{"element": "Se", "count": 4, "mean_charge": -0.76, "in_the_perfect_crystal": -1.04}]}, "+1": {"guest": 1.27, "atom_that_it_replaces": 1.64, "nearest_neighbours": [{"element": "Se", "count": 4, "mean_charge": -0.85, "in_the_perfect_crystal": -1.04}]}, "0": {"guest": 1.12, "atom_that_it_replaces": 1.64, "nearest_neighbours": [{"element": "Se", "count": 4, "mean_charge": -0.91, "in_the_perfect_crystal": -1.04}]}, "−1": {"guest": 0.8, "atom_that_it_replaces": 1.64, "nearest_neighbours": [{"element": "Se", "count": 4, "mean_charge": -0.93, "in_the_perfect_crystal": -1.04}]}}}, "second_code": {"method": "Our DFT code repeated the stable states in r²SCAN as single points on VASP's structures and spins, with its own PAW files and its own energies of the elements. It then searched each for a lower electronic state, with the spin free and the atoms held. The structures, the band edges, any change in a larger supercell and any hydrogen-like estimate are taken from the first calculation, so those aren't checked.", "levels_above_valence_band": {"(+2/+1)": {"VASP_eV": 0.28, "dft_eV": 0.29, "difference_as_percent_of_the_gap": 0.5}, "(+1/0)": {"VASP_eV": 0.96, "dft_eV": 0.98, "difference_as_percent_of_the_gap": 0.9}, "(0/−1)": {"VASP_eV": 2.23, "dft_eV": 2.27, "difference_as_percent_of_the_gap": 1.4}}, "formation_energy_from_the_elements_in_mid_gap": {"VASP_eV": 2.28, "dft_eV": 2.25, "difference_as_percent": -1.1}, "search_by_charge": {"+2": "It found no state more than 0.05 eV lower.", "+1": "It found no state more than 0.05 eV lower.", "0": "It found no state more than 0.05 eV lower.", "−1": "It found no state more than 0.05 eV lower."}}}, "HSE06": {"method": {"name": "HSE06 supercell at one k-point, with the atoms relaxed from where r²SCAN left them after a search in PBEsol, and corrected for its size, with r²SCAN's changes of energy in a larger supercell of 96 atoms", "program": "Our DFT code, after the semilocal runs in VASP 6.6.1, with our own scripts for the search, the relaxations and the size correction", "known_error": "As it's run here, against 45 measured levels of 3d metals on a site (19 in Si or Ge), this method was 0.18 eV off on average, or 16% of the gap (101% at worst), where guessing mid-gap is 24% off. Any that it didn't find in the gap (7) count as at its edge. That missed our pass mark, since it often mistook the change from one guest to another. As it's run here, 30 levels of 3d metals were 0.18 eV from measured ones on average, or 21% of their mean depth. Any that it didn't find in the gap (5) count as at its edge. The tests of the method as it's run here weren't blind: the calculation, and our rules for which values count, were refined after results on those cases had been seen, though nothing was fitted to them."}, "values": {"host_band_gap_eV": 2.64, "stable_charges": [1, 0, -1], "transition_levels": [{"charges": "+1/0", "above_valence_band_eV": 0.61, "below_conduction_band_eV": 2.03}, {"charges": "0/-1", "above_valence_band_eV": 2.34, "below_conduction_band_eV": 0.3}], "capture_of_a_carrier": {"charge_before": 1, "captures": "electron", "zero_phonon_line_eV": 2.03, "relaxation_energy_eV": 0.39, "mean_phonon_energy_meV": 24, "huang_rhys_factor": 16.3, "classical_barrier_to_nonradiative_capture_eV": 1.72, "emission_peak_if_radiative_eV": 1.64, "emission_width_at_300_K_eV": 0.35}}}, "DD-RSH-CAM": {"method": {"name": "DD-RSH-CAM supercell at one k-point, with the atoms relaxed from where r²SCAN left them after a search in PBEsol, and corrected for its size, with r²SCAN's changes of energy in a larger supercell of 96 atoms", "program": "Our DFT code, after the semilocal runs in VASP 6.6.1, with our own scripts for the search, the relaxations and the size correction", "known_error": "As it's run here, against 42 measured levels of 3d metals on a site (19 in Si or Ge), this method was 0.23 eV off on average, or 19% of the gap (89% at worst), where guessing mid-gap is 24% off. Any that it didn't find in the gap (7) count as at its edge. That missed our pass mark, since it often mistook the change from one guest to another. It gave no value for 3 more. As it's run here, 27 levels of 3d metals were 0.44 eV from measured ones on average, or 51% of their mean depth. We count that as a miss. Any that it didn't find in the gap (7) count as at its edge. It gave no value for 3 more, which may be the harder ones. The tests of the method as it's run here weren't blind: the calculation, and our rules for which values count, were refined after results on those cases had been seen, though nothing was fitted to them."}, "values": {"host_band_gap_eV": 3.37, "stable_charges": [1, 0, -1], "transition_levels": [{"charges": "+1/0", "above_valence_band_eV": 0.52, "below_conduction_band_eV": 2.85}, {"charges": "0/-1", "above_valence_band_eV": 3.06, "below_conduction_band_eV": 0.31}], "capture_of_a_carrier": {"charge_before": 1, "captures": "electron", "zero_phonon_line_eV": 2.85, "relaxation_energy_eV": 0.43, "mean_phonon_energy_meV": 25, "huang_rhys_factor": 17.5, "classical_barrier_to_nonradiative_capture_eV": 3.36, "emission_peak_if_radiative_eV": 2.41, "emission_width_at_300_K_eV": 0.37}}}}, "agreement": "The functionals r²SCAN, HSE06 and DD-RSH-CAM agree that this defect can turn positive (a donor level) or negative (an acceptor level), but not on its charges: in r²SCAN it is stable at a charge of +2, +1, 0 and −1; in HSE06 and DD-RSH-CAM at +1, 0 and −1. A level counts here however deep it is, and needn't dope the crystal. Of the levels that can be compared, (+1/0) differs most: r²SCAN, HSE06 and DD-RSH-CAM put it 36%, 23% and 15% of the way up their gaps, and differ by 21% of the gap. These results aren't independent: the hybrids start from r²SCAN's structures and spins, or from each other's, and try no other charge, and r²SCAN takes HSE06's band edges.", "formation_energy_from_the_elements_in_mid_gap": {"about": "The guest comes from its element at 0 K, and any atom that it replaces returns to its own, so no compound limits their chemical potentials. The Fermi level is in the middle of HSE06's gap, and each method has its own lowest charge there. The elements have r²SCAN's structures and magnetic orders in each method, but for weak moments and moves worth under 0.05 eV, and any change that r²SCAN found in a larger supercell is added in each. Unless it's noted otherwise, the r²SCAN and rev-vdW-DF2 values are VASP's, shifted by our DFT code's difference from it on single points in r²SCAN. The HSE06 value comes from the same code and supercells as its levels, with no dispersion forces. The rev-vdW-DF2 value comes from single points in VASP on r²SCAN's structures and spins, at each charge within 0.5 eV of the lowest in r²SCAN. HSE06's and rev-vdW-DF2's formation energies haven't been checked against measurements. HSE06's value rests on elemental Cr, and a hybrid is poorly suited to a magnetic metal.", "r²SCAN": {"program": "VASP, shifted towards our DFT code", "charge": 0, "energy_eV": 2.25}, "HSE06": {"program": "our DFT code", "charge": 0, "energy_eV": 1.67, "by_charge_with_fermi_level_at_valence_band_top_eV": {"+1": 1.06, "0": 1.67, "−1": 4.01}}, "rev-vdW-DF2": {"program": "VASP, shifted towards our DFT code", "charge": 0, "energy_eV": 2.72}, "agreement": {"on_the_sign": "they agree", "spread_eV": 1.05, "spread_as_percent_of_the_mean_size": 47}}, "explaining_quantities": {"about": "These are for the first supercell, and the charges that came out stable, except those whose energy is only an estimate. Each functional relaxes from the last one's structure, and stops once it's predicted to gain under 8 meV more (16 in r²SCAN, after its first step), so distances may be a few hundredths of an Å off its own minimum, or still the last one's. One k-point can split bonds that should be equal, by as much as 6% for a soft centre in a narrow gap, and so a splitting of that size doesn't show a real distortion. A guest's move off its site may be false too. Orbitals are Kohn–Sham ones at the supercell's one k-point, which misses the band edges, and count from that functional's own valence-band top with no correction for the cell's charge, so they aren't transition levels. The nearest atoms needn't all be bonded.", "host_band_edges_on_r²SCAN's_structure_with_the_mean_potentials_aligned": {"r²SCAN": {"valence_band_top_eV": 0.0, "conduction_band_bottom_eV": 2.12}, "HSE06": {"valence_band_top_eV": -0.35, "conduction_band_bottom_eV": 2.29}}, "host_static_permittivity_in_r²SCAN_principal_values": [8.8, 8.8, 8.8], "r²SCAN": {"moments_and_shares": "within VASP's atomic spheres", "nearest_atoms_of_the_replaced_atom_Å": {"Se": [2.54, 2.54, 2.54, 2.54]}, "by_charge": {"+2": {"nearest_atoms_Å": {"Se": [2.38, 2.38, 2.39, 2.39]}, "guest_off_its_site_Å": 0.02, "largest_move_of_a_host_atom_Å": 0.17, "the_cell's_moment_μB": 2, "moment_on_the_guest_μB": 2.39, "highest_filled_orbital": {"eV": -0.48, "percent_on_the_guest": 1}, "lowest_empty_orbital": {"eV": 0.46, "percent_on_the_guest": 58}}, "+1": {"nearest_atoms_Å": {"Se": [2.46, 2.46, 2.46, 2.46]}, "guest_off_its_site_Å": 0.12, "largest_move_of_a_host_atom_Å": 0.16, "the_cell's_moment_μB": 3, "moment_on_the_guest_μB": 2.88, "highest_filled_orbital": {"eV": 0.09, "percent_on_the_guest": 47}, "lowest_empty_orbital": {"eV": 0.79, "percent_on_the_guest": 66}}, "0": {"nearest_atoms_Å": {"Se": [2.52, 2.53, 2.53, 2.53]}, "guest_off_its_site_Å": 0.02, "largest_move_of_a_host_atom_Å": 0.11, "the_cell's_moment_μB": 4, "moment_on_the_guest_μB": 3.37, "highest_filled_orbital": {"eV": 0.81, "percent_on_the_guest": 70}, "lowest_empty_orbital": {"eV": 1.47, "percent_on_the_guest": 76}}, "-1": {"nearest_atoms_Å": {"Se": [2.55, 2.55, 2.55, 2.56]}, "guest_off_its_site_Å": 0.01, "largest_move_of_a_host_atom_Å": 0.04, "the_cell's_moment_μB": 5, "moment_on_the_guest_μB": 3.75, "highest_filled_orbital": {"eV": 2.12, "percent_on_the_guest": 84}, "lowest_empty_orbital": {"eV": 3.64, "percent_on_the_guest": 1}}}}, "HSE06": {"moments_and_shares": "Hirshfeld's and Voronoi's, in our DFT code", "nearest_atoms_of_the_replaced_atom_Å": {"Se": [2.54, 2.54, 2.54, 2.54]}, "by_charge": {"+1": {"nearest_atoms_Å": {"Se": [2.43, 2.44, 2.44, 2.44]}, "guest_off_its_site_Å": 0.12, "largest_move_of_a_host_atom_Å": 0.18, "the_cell's_moment_μB": 3, "moment_on_the_guest_μB": 3.11, "highest_filled_orbital": {"eV": -0.22, "percent_on_the_guest": 20}, "lowest_empty_orbital": {"eV": 1.44, "percent_on_the_guest": 57}}, "0": {"nearest_atoms_Å": {"Se": [2.51, 2.52, 2.52, 2.52]}, "guest_off_its_site_Å": 0.01, "largest_move_of_a_host_atom_Å": 0.1, "the_cell's_moment_μB": 4, "moment_on_the_guest_μB": 3.71, "highest_filled_orbital": {"eV": 0.29, "percent_on_the_guest": 41}, "lowest_empty_orbital": {"eV": 2.56, "percent_on_the_guest": 69}}, "-1": {"nearest_atoms_Å": {"Se": [2.55, 2.55, 2.55, 2.55]}, "guest_off_its_site_Å": 0.01, "largest_move_of_a_host_atom_Å": 0.04, "the_cell's_moment_μB": 5, "moment_on_the_guest_μB": 4.34, "highest_filled_orbital": {"eV": 1.87, "percent_on_the_guest": 70}, "lowest_empty_orbital": {"eV": 4.22, "percent_on_the_guest": 0}}}}, "DD-RSH-CAM": {"moments_and_shares": "Hirshfeld's and Voronoi's, in our DFT code", "nearest_atoms_of_the_replaced_atom_Å": {"Se": [2.53, 2.53, 2.53, 2.53]}, "by_charge": {"+1": {"nearest_atoms_Å": {"Se": [2.45, 2.45, 2.45, 2.45]}, "guest_off_its_site_Å": 0.12, "largest_move_of_a_host_atom_Å": 0.16, "the_cell's_moment_μB": 3, "moment_on_the_guest_μB": 3.17, "highest_filled_orbital": {"eV": -0.44, "percent_on_the_guest": 5}, "lowest_empty_orbital": {"eV": 2.18, "percent_on_the_guest": 60}}, "0": {"nearest_atoms_Å": {"Se": [2.55, 2.55, 2.56, 2.56]}, "guest_off_its_site_Å": 0.01, "largest_move_of_a_host_atom_Å": 0.09, "the_cell's_moment_μB": 4, "moment_on_the_guest_μB": 3.77, "highest_filled_orbital": {"eV": -0.09, "percent_on_the_guest": 17}, "lowest_empty_orbital": {"eV": 3.97, "percent_on_the_guest": 67}}, "-1": {"nearest_atoms_Å": {"Se": [2.57, 2.57, 2.57, 2.57]}, "guest_off_its_site_Å": 0.01, "largest_move_of_a_host_atom_Å": 0.05, "the_cell's_moment_μB": 5, "moment_on_the_guest_μB": 4.46, "highest_filled_orbital": {"eV": 1.65, "percent_on_the_guest": 67}, "lowest_empty_orbital": {"eV": 4.95, "percent_on_the_guest": 0}}}}}, "structure": {"host": {"relaxed_in": "r²SCAN", "relaxed_by": "our DFT code", "cell": {"a": 5.738}, "sites": [["Mg", "1a", 0, 0, 0], ["Zn", "3c", 0, 0.5, 0.5], ["Se", "4e", 0.2562, 0.2562, 0.2562]], "starting_structure": "an ordered model of a disordered alloy, made by putting other elements into a structure from the Materials Project or the Crystallography Open Database and relaxing it with the learned potential PET-OMat"}, "defect_in_r²SCAN": {"supercell_vectors_Å": [[-5.738, -5.738, 5.738], [-5.738, 5.738, 5.738], [-5.738, 0.0, -11.475]], "the_16_nearest_atoms_from_the_guest_by_charge_Å": {"+2": [["Se", 1.39, 1.37, 1.37], ["Se", -1.38, 1.37, -1.38], ["Se", 1.38, -1.38, -1.37], ["Se", -1.37, -1.39, 1.37], ["Zn", -2.88, -2.89, -0.1], ["Zn", -0.08, -2.89, -2.88], ["Zn", 0.1, -2.89, 2.88], ["Zn", -2.88, 0.05, 2.89], ["Zn", -0.06, 2.87, 2.9], ["Zn", 2.88, -2.89, 0.09], ["Zn", -2.9, 2.88, 0.07], ["Zn", 0.07, 2.87, -2.92], ["Zn", 2.89, 0.06, -2.9], ["Zn", 2.91, 2.88, -0.08], ["Zn", 2.91, -0.11, 2.89], ["Zn", -2.9, -0.11, -2.9]], "+1": [["Se", -1.51, -1.23, 1.49], ["Se", 1.52, -1.26, -1.47], ["Se", -1.41, 1.5, -1.35], ["Se", 1.39, 1.49, 1.38], ["Zn", -0.04, -2.71, -2.85], ["Zn", 0.05, -2.7, 2.86], ["Zn", -2.89, -2.71, -0.02], ["Zn", 2.91, -2.73, 0.04], ["Zn", -2.9, 0.08, -2.84], ["Zn", 2.89, 0.07, 2.86], ["Zn", 0.02, 2.95, -2.84], ["Zn", -0.03, 2.96, 2.86], ["Zn", 2.87, 2.97, -0.04], ["Zn", -2.88, 2.98, 0.05], ["Zn", 2.94, 0.18, -2.92], ["Zn", -2.95, 0.18, 2.95]], "0": [["Se", -1.5, -1.36, 1.5], ["Se", 1.5, -1.37, -1.5], ["Se", 1.49, 1.39, 1.49], ["Se", -1.5, 1.4, -1.49], ["Zn", 0.0, -2.79, -2.86], ["Zn", 0.0, -2.8, 2.86], ["Zn", -2.86, -2.79, -0.01], ["Zn", 2.86, -2.79, 0.01], ["Zn", 2.85, 2.83, 0.0], ["Zn", -0.01, 2.82, -2.85], ["Zn", -2.85, 2.83, 0.0], ["Zn", 0.01, 2.83, 2.86], ["Zn", 2.91, -0.01, 2.92], ["Zn", -2.91, 0.0, -2.91], ["Zn", -2.93, 0.03, 2.93], ["Zn", 2.93, 0.03, -2.93]], "-1": [["Se", -1.48, 1.46, -1.48], ["Se", 1.48, 1.46, 1.48], ["Se", 1.47, -1.5, -1.46], ["Se", -1.47, -1.5, 1.47], ["Zn", -0.01, 2.83, -2.84], ["Zn", 0.01, 2.83, 2.85], ["Zn", 2.85, 2.83, 0.02], ["Zn", -2.86, 2.83, -0.01], ["Zn", 2.85, -0.05, -2.84], ["Zn", -2.85, -0.06, 2.85], ["Zn", -2.85, 0.0, -2.85], ["Zn", 2.86, 0.0, 2.85], ["Zn", 0.03, -2.88, -2.85], ["Zn", -0.03, -2.88, 2.86], ["Zn", 2.86, -2.89, -0.03], ["Zn", -2.86, -2.89, 0.04]]}}}, "notes": {"on all the methods": ["Charges from +4 to −2 were calculated, in a supercell of 48 atoms whose images lie 9.9 Å apart. There, at one mean-value k-point, away from Γ, VASP relaxed 68 defect structures with PBEsol, and then, with r²SCAN, the best at each charge that the defect held. A relaxation stops, often at its first step in the second functional, once it is predicted to gain under 4 meV more in the first or 8 meV in the second (16 after its first step), and that gain is counted. One that runs out of steps may have up to 50 meV left. The size correction (after Kumagai and Oba) uses a static permittivity of 8.8. Of the structures in PBEsol, 32 began from random distortions, at charges of +2, +1, 0 and −1. Where PBEsol left other forms near the best there, the lowest few were relaxed in r²SCAN too. That stage found no clearly lower state that is counted.", "Only the nearest neighbours are listed, so longer bonds may be left out.", "Every value leaves out spin–orbit coupling, which in r²SCAN narrows the host's gap by 0.12 eV (6%).", "The host was relaxed with its symmetry kept. On a coarser k-mesh that both codes took, VASP's gap with the supercell's PAW files differs from our DFT code's in HSE06 by −0.017 eV (−0.7%), and in DD-RSH-CAM by −0.040 eV (−1.2%).", "DD-RSH-CAM's share of exact exchange comes from the electronic permittivity in r²SCAN, and wasn't made self-consistent. Fitted to the screening in the random-phase approximation on r²SCAN's bands, its inverse range is 1.21 Å⁻¹.", "The search can still miss a lower structure. In 91 settled defects of a random sample, twelve further random starting structures at each charge that they held lowered the least energy at some Fermi level by over 0.1 eV in 11, in r²SCAN's first supercell. The median of those falls was 0.4 eV (17% of the gap), and the largest 1.9 eV. Counting unstable charges too, 27 of 424 states fell by over 0.1 eV. This record's values include no such further random structures.", "To scale any error here, 0.1 eV is 3.8% of this crystal's gap in HSE06. The tests and other runs of ours that the methods' notes cite mostly used earlier builds of the programs."], "on r²SCAN": ["Aligned by the mean electrostatic potential, HSE06's valence-band top lies 0.35 eV below r²SCAN's, and its conduction-band bottom 0.17 eV above r²SCAN's, whose gap is 2.12 eV with the supercell's settings. Unless it is said below, a deep level stays put while those edges move, so its depth changes by that edge's shift.", "With r²SCAN, VASP also relaxed the states that are stable or nearly so in a larger supercell, of 96 atoms whose images lie 14.1 Å apart, and corrected them likewise. That changed their energies by −0.13 eV at +2, 0.00 eV at +1, −0.01 eV at 0 and −0.05 eV at −1. The results include those changes, while the structures and the relaxation that follows a capture are the first cell's. Any other charge takes the change of the nearest one that was repeated. Counting from the valence-band top, the first cell alone gave (+2/+1) at 0.15 eV; (+1/0) at 0.97 eV; (0/−1) at 2.27 eV. A still larger cell might move (+2/+1) by up to as much again, either way.", "At a charge of +2, with two unpaired electrons and 82% of the atoms' spin on one Cr, it has 4 Se at 2.39 Å, where Mg had 4 Se at 2.55 Å. At a charge of +1, with three unpaired electrons and 90% of the atoms' spin on one Cr, it has 4 Se at 2.46 Å, where Mg had 4 Se at 2.55 Å. At a charge of 0, with four unpaired electrons and 95% of the atoms' spin on one Cr, it has 4 Se at 2.53 Å, where Mg had 4 Se at 2.55 Å. At a charge of −1, with five unpaired electrons and 94% of the atoms' spin on one Cr, it has 4 Se at 2.55 Å, where Mg had 4 Se at 2.55 Å.", "These energies put the crystal 14 meV per atom above its competing phases of other formulas, which is within the functional's error, so it is taken as level with them, which narrows the chemical potentials' range or fixes them.", "At a charge of +1 the defect can capture an electron from the conduction-band bottom, which frees 1.68 eV. The atoms then move, by 3.0 amu^½ Å in mass-weighted distance, and give 0.31 eV to phonons, so the emission peaks at 1.37 eV. Of that relaxation, 0.10 eV is the correction for the cell's size, mostly for the ions' polarisation beyond it. The motion and its forces are only those within the cell. By the forces that set off that motion, the phonons' mean energy is 22 meV, and so the Huang–Rhys factor is 14. That makes the band 0.20 eV wide at half its height in the cold, and 0.31 eV at 300 K. The two states' parabolas cross 1.5 eV up, which is the classical barrier to capture without light. Any error in HSE06's gap passes into these energies. Stiff modes rule the phonons' mean energy, so the Huang–Rhys factor is a lower bound. This isn't the light of a transition within Cr's own d or f shells, which wasn't calculated. In our tests of an earlier version of this method in GaN, emission peaks were 0.15 to 0.9 eV too low, or 4 to 26% of its gap.", "Where Cr has a partly filled d or f shell, its levels are less sure, since r²SCAN misplaces such a shell. That near the valence-band top, and at so high a charge, (+2/+1) may not lie in the gap at all, given the error of the correction for the cell's size.", "No formation energy is given at a charge of +4, where the spin that lay lowest in PBEsol had some of its charge in a band, so that the one that was kept may be an excited state.", "With the Fermi level less than 0.23 eV above the valence-band top its energy is below zero, so it would form until it had pushed the Fermi level back.", "The level (+2/+1) lies inside r²SCAN's own valence band, and would leave the gap if it moved with that edge to HSE06's. HSE06 often makes so wide a gap too narrow, by a few tenths of an eV or, in the widest, by over 2 eV, so levels may lie further from one edge or both than is given, and one just inside the true gap may be missed. The edges' error also passes into the formation energies of charged states, and of those with a shallow or localised carrier.", "The chemical potentials rest on energies at 0 K in r²SCAN, by our DFT code, of the elements, the host and any competing phases, each relaxed within its symmetry and searched for lower magnetic states in small cells. Those phases were picked from lists of known and predicted crystals by earlier calculations and learned potentials' estimates, so one may have been missed. Unmeasured cells that seem to be only the host with a little of the guest weren't counted."], "on HSE06": ["Our DFT code then relaxed the perfect cell and six of the defect's structures in HSE06, on the same lattice. The perfect cell's atoms hardly moved. The valence-band top and the gap of 2.64 eV are HSE06's by our DFT code for the crystal's own cell, whose atoms were relaxed likewise, but on a k-mesh and with its symmetry kept. That hardly changed the gap.", "At each structure's end our DFT code searched for a lower electronic state, with the net spin free. The atoms were held in that search, so it can miss a state that is lower only once they have moved. At a charge of +4 it found a state 0.07 eV lower, with a net moment of 0.0 μB, which isn't counted, since a carrier is in a band or a wide orbital there, which gains too much by exchange with itself in so small a cell.", "With r²SCAN, VASP also relaxed the states that are stable or nearly so in a larger supercell, of 96 atoms whose images lie 14.1 Å apart, and corrected them likewise. That changed their energies by −0.13 eV at +2, 0.00 eV at +1, −0.01 eV at 0 and −0.05 eV at −1. HSE06 wasn't run in that cell, and its energies at those charges are given the same changes. A still larger cell might move a level by up to as much again, either way. Any other charge takes the change of the nearest one that was repeated.", "As the Fermi level rises through the gap, the defect's charge goes from +1 to 0, then −1. (+1/0) lies 0.61 eV above the valence-band top and 2.03 eV below the conduction-band bottom. (0/−1) lies 2.34 eV above the valence-band top and 0.30 eV below the conduction-band bottom.", "Counting from the valence-band top, the study from r²SCAN's energies, in the same gap, has (+2/+1) at 0.28 eV; (+1/0) at 0.96 eV; (0/−1) at 2.23 eV.", "At a charge of +1, with three unpaired electrons and 93% of the atoms' spin on one Cr, it has 4 Se at 2.43 Å, where Mg had 4 Se at 2.55 Å. At a charge of 0, with four unpaired electrons and 93% of the atoms' spin on one Cr, it has 4 Se at 2.52 Å, where Mg had 4 Se at 2.55 Å. At a charge of −1, with five unpaired electrons and 87% of the atoms' spin on one Cr, it has 4 Se at 2.55 Å, where Mg had 4 Se at 2.55 Å.", "The defect's own relaxation in HSE06 gained 0.08 eV at +4, 0.01 eV at +2, 0.01 eV at +1, 0.01 eV at 0 and 0.00 eV at −1.", "At a charge of +1 the defect can capture an electron from the conduction-band bottom, which frees 2.03 eV. The atoms then move, by 3.1 amu^½ Å in mass-weighted distance, and give 0.39 eV to phonons, so the emission peaks at 1.64 eV. Of that relaxation, 0.10 eV is the correction for the cell's size, mostly for the ions' polarisation beyond it. The motion and its forces are only those within the cell. By the forces that set off that motion, the phonons' mean energy is 24 meV, and so the Huang–Rhys factor is 16. That makes the band 0.23 eV wide at half its height in the cold, and 0.35 eV at 300 K. The two states' parabolas cross 1.7 eV up, which is the classical barrier to capture without light. Any error in HSE06's gap passes into these energies. Stiff modes rule the phonons' mean energy, so the Huang–Rhys factor is a lower bound. This isn't the light of a transition within Cr's own d or f shells, which wasn't calculated. This hybrid's light, as it's calculated here, wasn't checked against measurement.", "Where Cr has a partly filled d or f shell, its levels are less sure, since its starting structures and spins come from semilocal functionals, and a hybrid too can misplace such a shell.", "HSE06 often makes so wide a gap too narrow, by a few tenths of an eV or, in the widest, by over 2 eV, so levels may lie further from one edge or both than is given, and one just inside the true gap may be missed."], "on DD-RSH-CAM": ["Our DFT code then relaxed the perfect cell and six of the defect's structures in DD-RSH-CAM, on the same lattice. The perfect cell's atoms moved by up to 0.02 Å, which gained 0.03 eV, and the defect's structures were given the same moves beforehand. The valence-band top and the gap of 3.37 eV are DD-RSH-CAM's by our DFT code for the crystal's own cell, whose atoms were relaxed likewise, but on a k-mesh and with its symmetry kept. That widened the gap by 0.01 eV. DD-RSH-CAM's share of exact exchange falls from 100% at short range to 17% at long range, which is the inverse of the crystal's electronic permittivity, and is half way between at 0.4 Å.", "At each structure's end our DFT code searched for a lower electronic state, with the net spin free. The atoms were held in that search, so it can miss a state that is lower only once they have moved. At a charge of +4 it found a state 1.04 eV lower, with a net moment of 0.0 μB, which isn't counted, since a carrier is in a band or a wide orbital there, which gains too much by exchange with itself in so small a cell.", "With r²SCAN, VASP also relaxed the states that are stable or nearly so in a larger supercell, of 96 atoms whose images lie 14.1 Å apart, and corrected them likewise. That changed their energies by −0.13 eV at +2, 0.00 eV at +1, −0.01 eV at 0 and −0.05 eV at −1. DD-RSH-CAM wasn't run in that cell, and its energies at those charges are given the same changes. A still larger cell might move a level by up to as much again, either way. Any other charge takes the change of the nearest one that was repeated.", "As the Fermi level rises through the gap, the defect's charge goes from +1 to 0, then −1. (+1/0) lies 0.52 eV above the valence-band top and 2.85 eV below the conduction-band bottom. (0/−1) lies 3.06 eV above the valence-band top and 0.31 eV below the conduction-band bottom.", "Counting from the valence-band top, the study from r²SCAN's energies, in HSE06's gap of 2.6 eV, has (+2/+1) at 0.28 eV; (+1/0) at 0.96 eV; (0/−1) at 2.23 eV. That puts (+2/+1) 2.36 eV, (+1/0) 1.68 eV and (0/−1) 0.41 eV below HSE06's conduction-band bottom.", "At a charge of +1, with three unpaired electrons and 92% of the atoms' spin on one Cr, it has 4 Se at 2.45 Å, where Mg had 4 Se at 2.53 Å. At a charge of 0, with four unpaired electrons and 94% of the atoms' spin on one Cr, it has 4 Se at 2.55 Å, where Mg had 4 Se at 2.53 Å. At a charge of −1, with five unpaired electrons and 89% of the atoms' spin on one Cr, it has 4 Se at 2.57 Å, where Mg had 4 Se at 2.53 Å.", "The defect's own relaxation in DD-RSH-CAM gained 0.10 eV at +4, 0.02 eV at +2, 0.01 eV at +1, 0.02 eV at 0 and 0.01 eV at −1.", "At a charge of +1 the defect can capture an electron from the conduction-band bottom, which frees 2.85 eV. The atoms then move, by 3.4 amu^½ Å in mass-weighted distance, and give 0.43 eV to phonons, so the emission peaks at 2.41 eV. Of that relaxation, 0.11 eV is the correction for the cell's size, mostly for the ions' polarisation beyond it. The motion and its forces are only those within the cell. By the forces that set off that motion, the phonons' mean energy is 25 meV, and so the Huang–Rhys factor is 18. That makes the band 0.24 eV wide at half its height in the cold, and 0.37 eV at 300 K. The two states' parabolas cross 3.4 eV up, which is the classical barrier to capture without light. Any error in DD-RSH-CAM's gap passes into these energies. Stiff modes rule the phonons' mean energy, so the Huang–Rhys factor is a lower bound. This isn't the light of a transition within Cr's own d or f shells, which wasn't calculated. This hybrid's light, as it's calculated here, wasn't checked against measurement.", "Where Cr has a partly filled d or f shell, its levels are less sure, since its starting structures and spins come from semilocal functionals, and a hybrid too can misplace such a shell."]}, "run_times": ["HSE06 single point, with a search for lower states, in our DFT code, 2 runs (48 atoms): 208 to 661 s each on 8 vCPUs (AMD EPYC, Intel Xeon).", "HSE06 relaxation, with a search for lower states, in our DFT code, 7 runs (48 atoms): 92 to 3,669 s each on 8 vCPUs (AMD EPYC, Intel Xeon).", "HSE06 band edges of the host in our DFT code, 2 runs (8 atoms): 11 s each on 16 vCPUs (AMD EPYC).", "HSE06 relaxation of the host's own cell in our DFT code (8 atoms): 14 s on 8 vCPUs (AMD EPYC).", "DD-RSH-CAM single point, with a search for lower states, in our DFT code, 2 runs (48 atoms): 664 to 2,322 s each on 8 vCPUs (Intel Xeon).", "DD-RSH-CAM relaxation, with a search for lower states, in our DFT code, 7 runs (48 atoms): 188 to 6,638 s each on 8 vCPUs (AMD EPYC, Intel Xeon).", "DD-RSH-CAM band edges of the host in our DFT code, 2 runs (8 atoms): 29 to 48 s each on 16 vCPUs (Intel Xeon).", "DD-RSH-CAM relaxation of the host's own cell in our DFT code (8 atoms): 32 s on 8 vCPUs (Intel Xeon).", "HSE06 single point of a reference in our DFT code, 2 runs (2 atoms): 15 to 29 s each on 8 vCPUs (AMD EPYC).", "r²SCAN single point, with a search for lower states, in our DFT code, 5 runs (48 atoms): 59 to 304 s each on 8 vCPUs (AMD EPYC, Intel Xeon).", "r²SCAN single point of a reference in our DFT code, 2 runs (2 atoms): 8 to 9 s each on 8 vCPUs (AMD EPYC, Intel Xeon)."]}